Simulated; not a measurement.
{"formula": "Sr2Pd6AlSi", "space_group": "C2/m", "property": "Bader charges", "method": {"name": "r²SCAN, with Bader's analysis of the density", "program": "our DFT code", "known_error": "In our tests on over 100 crystals, our DFT code's and VASP's mean charges of an element differed by 0.01 e in the median, and by about 0.3 e at most, in perchlorates, where our DFT code's match a calculation with all the electrons."}, "notes": ["Sites are numbered by element in the order of the structure's list, and are given only where an element's atoms differ by 0.05 e or more.", "A Bader charge is not an oxidation state: in a salt it's usually smaller, and in an alloy it also counts how the atoms share the space.", "Our own script averages the atoms' charges, and gives any maximum of the density on a bond between two like atoms of a non-metal or metalloid to those atoms.", "Electrons between the atoms, as in an electride, count as an atom's unless the density has a maximum there."], "structure": {"cell": {"a": 11.742, "b": 5.736, "c": 7.837, "beta": 129.1}, "sites": [["Sr", "4i", 0.2587, 0, 0.8044], ["Pd", "4i", 0.2504, 0, 0.3672], ["Pd", "8j", 0.0231, 0.2434, 0.287], ["Al", "2a", 0, 0, 0], ["Si", "2d", 0, 0.5, 0.5]], "relaxed_in": "r²SCAN", "starting_structure": "a calculated one from the Alexandria database"}, "values": {"mean_charges_e": {"Sr": 1.44, "Pd": -0.88, "Al": 1.66, "Si": 0.74}, "charges_of_unlike_sites_e": {"Pd1": -0.82, "Pd2": -0.91}, "mean_basin_volumes_Å3": {"Sr": 19.4, "Pd": 24.1, "Al": 8.8, "Si": 13.0}}, "ground_state": {"method": "r²SCAN", "program": "our DFT code", "energy_above_hull_meV_per_atom": 90, "magnetic_order": "none"}, "run_times": {"this_property": ["Our DFT code, r²SCAN single point with Bader charges (10 atoms, 480 k-points): 25 s on 16 vCPUs (Intel Xeon)."]}}